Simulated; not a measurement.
{"series": "Substitutional Mn at the Lomer edge dislocation in diamond-cubic elements", "what_changes": "the host", "about": "These values are gathered from the members' own records, and the series may have further members that aren't given here. A pair of members is compared in the methods that have both. The methods disagree on it if two put it in opposite orders, each by more than any stated margin, and it's otherwise too close to tell if one is within that margin. Signs are counted likewise. A percentage is null where the mean size is within the margin. Agreement between methods doesn't show that they're right.", "quantities": [{"quantity": "the binding energy at the best place found, with the Fermi level at mid-gap unless a note says otherwise, in eV (positive for attraction)", "methods_and_checks": ["Plane-wave PAW DFT, on periodic arrays of dislocations 1 to 4 nm apart. r²SCAN relaxed the structures, and the other methods are single points. This kind of calculation missed its small check against measurements. In Si, r²SCAN binds neutral O 44% and neutral B 90% more strongly than measured, and neutral Au 53% more weakly, though measurements average over sites. A weaker check of sites, mostly against images of nitride alloys, passed with 9 of 10: in eight cases in GaN, AlN and diamond (four from one experiment) r²SCAN puts the solute on the observed side of the core, as its size alone would, and in GaN it picks the dislocation that gathers more Al, but not the one that gathers more Mg. Binding energies in other hosts, and the charge levels, are unchecked."], "members": [{"member": "Si", "note": "Its charge is −1 at the core and 0 in the perfect crystal. Its record lists doubts.", "r²SCAN": 1.28, "HSE06": 1.62, "dielectric-dependent r²SCAN hybrid": 1.49}, {"member": "Ge", "note": "Its charge is −2 at the core and 0 in the perfect crystal. Its Fermi level is 12% of the way up the gap. In r²SCAN the clean cell would itself take up charge at that Fermi level, so the neutral line isn't the true reference there. Its record lists other doubts.", "r²SCAN": 1.08, "HSE06": 1.3, "dielectric-dependent r²SCAN hybrid": 1.11}], "agreement": {"margin": 0.03, "all methods": {"on_each_member's_sign": {"agree": 2, "disagree": 0}, "on_each_pair's_order": {"agree": 1, "disagree": 0}}, "HSE06 against r²SCAN": {"on_each_member's_sign": {"agree": 2, "disagree": 0}, "on_each_pair's_order": {"agree": 1, "disagree": 0}, "mean_difference": 0.28, "mean_absolute_difference_as_percent_of_the_mean_size": 23.7, "mean_absolute_difference_in_changes_between_members_as_percent_of_their_mean_size": 60.0}, "dielectric-dependent r²SCAN hybrid against r²SCAN": {"on_each_member's_sign": {"agree": 2, "disagree": 0}, "on_each_pair's_order": {"agree": 1, "disagree": 0}, "mean_difference": 0.12, "mean_absolute_difference_as_percent_of_the_mean_size": 10.2, "mean_absolute_difference_in_changes_between_members_as_percent_of_their_mean_size": 90.0}}}]}